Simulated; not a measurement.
{"formula": "CsH", "space_group": "Pm-3m", "property": "orbital make-up of the electronic states", "method": {"name": "r²SCAN+rVV10, with Löwdin's projections of the states", "program": "our DFT code", "known_error": "In our tests on 61 crystals, our DFT code and VASP agreed within 0.05 eV on a centre and 1 point on a share nine times in ten, but another choice of orbitals often changes a share by 10 to 60% of itself, and typically moves a centre by 0.1 eV, or by 0.3 for an early metal's d and 0.7 for a metal's p."}, "notes": ["Our DFT code projects the states on free atoms' orbitals, made orthogonal by Löwdin's method, and our own script averages over energy, so counts and shares are approximate.", "A shell's centre is the mean energy of the middle 80% of its filled states, over all its element's atoms, and its marks are the means around their 10% and 90% points. Its count includes its share of the bonds, so a formally empty shell has one too.", "Energies are from the valence-band top, and states are counted down to −12 eV, or −17 for Cs 5p. A shell may have gaps between its marks, so its centre is a mean and needn't be a level. Weight in a distant band can pull a mark far out, and the centre too.", "The shares of the highest filled and the lowest empty state are means over any states that are degenerate with them. Those within 0.3 eV can differ, since a flatter band nearby can outweigh that state.", "The empty d shell of Cs isn't projected on, so the other atoms' shares take in part of that weight.", "These states are calculated without spin–orbit coupling, which would split Cs 5p.", "The remaining notes are on the crystal's structure and ground state.", "The gap in r²SCAN+rVV10 is typically 20 to 30% too narrow, by our tests."], "caution": "Some of these results are doubtful; see the notes after them.", "values": {"filled_shells": {"Cs 5p": {"electrons_per_atom": 6.0, "centre_eV": -8.61, "lower_mark_eV": -9.3, "upper_mark_eV": -7.9}, "H 1s": {"electrons_per_atom": 1.6, "centre_eV": -0.75, "lower_mark_eV": -1.1, "upper_mark_eV": -0.5}}, "shares_within_0.3_eV_of_the_valence_band_top_percent": {"H 1s": 91, "the rest": 9}, "shares_within_0.3_eV_of_the_conduction_band_bottom_percent": {"the rest": 100}, "shares_of_the_highest_filled_state_percent": {"H 1s": 98, "the rest": 2}, "shares_of_the_lowest_empty_state_percent": {"the rest": 100}}, "structure": {"cell": {"a": 3.763}, "sites": [["Cs", "1a", 0, 0, 0], ["H", "1b", 0.5, 0.5, 0.5]], "relaxed_in": "r²SCAN+rVV10", "starting_structure": "a calculated one from the Materials Project"}, "ground_state": {"method": "r²SCAN+rVV10", "program": "our DFT code", "energy_above_hull_meV_per_atom": 0, "magnetic_order": "none"}, "notes_on_the_results": {"notes": ["The highest energy at which Cs 5p holds most of the states is −7.62 eV, and the next band begins 5.75 eV above that.", "The rest of the states lies in shells that aren't named, such as most elements' outer s, or in no orbital, as between the atoms. At the conduction-band bottom it is so large that the named shells are a poor description. Most metals' empty p shells aren't projected on, so their neighbours' counts and shares take in part of that weight."]}, "run_times": {"this_property": ["Our DFT code, r²SCAN+rVV10 single point with density of states (2 atoms, 7×7×7 k-mesh, 15×15×15 k-mesh for the density of states): 4 s on 4 vCPUs (AMD EPYC)."]}}